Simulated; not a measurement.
{"material": "amorphous Si₄₈Ge₂₀Al₁₇Ca₁₅ oxide", "family": "silicate glasses and oxynitrides", "design": {"base": "Si", "second": "Al", "second_percent": 17, "third": "Ca", "third_percent": 15, "fourth": "Ge", "fourth_percent": 20, "nitrogen": 0}, "nominal_atomic_percent": {"Al": 6.15, "Ca": 5.42, "Ge": 7.23, "O": 63.83, "Si": 17.36}, "method": "One cell of this glass, which learned potentials quenched from the melt and DFT then relaxed. One cell's values scatter about the glass's. Springs kept the hot anions from pairing. So fast a quench leaves more disorder than a real glass has, and the composition may really crystallise or unmix. VASP then calculated the cells in r²SCAN+rVV10 at one k-point, without spin. A cell counts as relaxed if no force is over 0.15 eV/Å. A learned potential proposes how the ions follow a strain or a field, and directions in which it slides are pinned. That can leave one cell's modulus a fifth too high. The moduli are Voigt's averages, an upper bound. Neighbours are counted within 1.32 times the cation's usual distance to its three nearest anions, and their means are over the cations. The mean bond length averages each kind of bond's median. The formation energy is from the elements' crystals and molecules, whose runs had their own cutoff and k-meshes, with no correction. The electrons' responses are plain r²SCAN's. The spectrum is of independent electrons on a finer mesh, with the empty bands raised by HSE06's shift. Tauc's line is fitted where α is 30,000 to 200,000 per cm, and no gap is given where it ends well below the cells' lowest transitions. The index is at 633 nm, from ε∞ in a finite field, with that spectrum's dispersion.", "check_against_measurements": {"summary": "Against measurements on dense films and bulk glasses of oxides and oxynitrides, this method's mean error, and its root-mean-square error in a change, were: density 1% low and 5% (45 cases); Young's modulus 18% low and 21% (29 cases); index 1% high and 3% (34 cases); dielectric constant κ 3% low and 37% (76 cases); Tauc gap 13% low and 23% (31 cases, and 1 with no value). Over amorphous materials of all sorts, they were 1% high and 2% for 50 bond lengths, and 1% high and 13% for 53 coordination numbers. No formation energy or thermal conductivity was compared.", "properties": {"density": {"bar": "met", "least_change_taken_as_resolved": "12%"}, "Young's modulus": {"bar": "missed, with an error in a change of 21% (23% among films), against a bar of 11% and 64% for predicting no change", "least_change_taken_as_resolved": "26%"}, "refractive index": {"bar": "missed, with an error in a change of 4.1% among films, against a bar of 3.5% and 19% for predicting no change", "least_change_taken_as_resolved": "7%"}, "dielectric constant κ": {"bar": "missed, with an error in a change of 37% (45% among films), against a bar of 15% and 90% for predicting no change", "least_change_taken_as_resolved": "45%"}, "Tauc gap": {"bar": "missed, with an error in a change of 23%, against a bar of 9% and 39% for predicting no change", "least_change_taken_as_resolved": "26%"}, "mean bond length": {"bar": "missed, with an error in a change of 2.7% among films, against a bar of 2% and 22% for predicting no change", "least_change_taken_as_resolved": "4%"}, "mean coordination number": {"bar": "missed, with an error in a change of 13% (15% among films), against a bar of 10% and 69% for predicting no change", "least_change_taken_as_resolved": "17%"}}}, "atoms_in_the_cell": {"Al": 6, "Ca": 5, "Ge": 7, "O": 62, "Si": 17}, "density_g_per_cm3": 2.816, "youngs_modulus_gpa": 79.722, "mean_coordination": 4.371, "mean_bond_length_angstrom": 1.834, "formation_energy_ev_per_atom": -2.775, "static_dielectric_constant": 6.187, "refractive_index": 1.572, "tauc_gap_ev": 5.372, "bulk_modulus_gpa": 56.784, "shear_modulus_gpa": 31.485, "electronic_dielectric_constant": 2.435, "hse06_gap_between_levels_at_gamma_ev": 4.723, "failures": [], "structure_from_the_learned_potential": {"cubic_cell_side_angstrom": 11.159, "positions_angstrom": {"Al": [[11.15, 2.894, 6.348], [1.722, 5.479, 4.983], [5.286, 8.785, 5.149], [2.744, 5.209, 10.656], [4.192, 6.321, 3.269], [1.382, 6.871, 2.006]], "Ca": [[2.011, 8.815, 10.305], [0.666, 10.179, 2.26], [5.962, 3.345, 9.831], [2.853, 1.446, 11.07], [4.093, 9.521, 1.626]], "Ge": [[2.48, 4.096, 7.146], [10.375, 9.262, 5.432], [0.641, 0.377, 7.98], [2.266, 9.166, 6.662], [6.076, 0.043, 6.849], [4.487, 2.586, 5.592], [5.032, 5.809, 6.202]], "O": [[7.817, 4.019, 5.402], [4.96, 6.949, 4.82], [3.744, 10.368, 10.552], [5.212, 7.142, 2.076], [10.783, 6.827, 2.331], [4.716, 6.796, 7.685], [3.602, 2.113, 4.143], [6.354, 10.347, 9.971], [10.037, 0.907, 11.006], [0.678, 1.246, 6.516], [0.276, 9.919, 11.093], [9.272, 5.511, 7.06], [10.433, 3.793, 5.001], [4.885, 1.481, 10.035], [6.405, 9.679, 6.14], [5.544, 1.22, 5.66], [6.732, 6.0, 6.694], [9.308, 6.423, 4.579], [5.199, 4.174, 5.466], [6.454, 4.048, 1.122], [10.432, 0.388, 3.112], [5.902, 9.017, 3.512], [1.588, 3.775, 5.616], [5.194, 0.312, 2.758], [4.325, 4.5, 11.129], [4.426, 4.699, 2.788], [8.607, 4.115, 3.008], [7.807, 10.955, 3.524], [2.235, 7.792, 7.817], [10.492, 3.31, 10.064], [1.964, 3.54, 10.426], [4.796, 10.933, 8.03], [3.673, 9.244, 5.688], [4.228, 2.461, 1.581], [9.667, 2.492, 7.356], [2.733, 0.418, 2.107], [8.806, 1.874, 4.584], [10.075, 8.795, 3.744], [8.033, 7.44, 2.584], [2.361, 6.315, 3.53], [6.932, 2.174, 2.717], [3.653, 2.777, 7.165], [8.151, 2.16, 9.61], [1.898, 10.293, 7.99], [1.16, 1.425, 9.349], [0.868, 3.628, 7.94], [8.794, 9.801, 10.706], [7.35, 3.689, 7.878], [1.746, 5.799, 0.74], [3.294, 6.944, 10.037], [9.868, 8.043, 6.562], [8.738, 2.972, 0.795], [9.524, 10.75, 5.551], [7.21, 0.269, 1.012], [2.116, 8.462, 1.655], [10.399, 10.738, 8.726], [6.611, 8.931, 0.975], [0.467, 6.287, 5.828], [0.979, 9.385, 5.487], [7.429, 0.921, 7.525], [3.118, 5.561, 6.155], [2.844, 5.128, 8.61]], "Si": [[7.696, 3.356, 1.932], [10.058, 6.497, 6.028], [3.314, 6.726, 8.44], [4.929, 11.071, 9.65], [6.807, 0.58, 2.557], [0.795, 3.03, 9.474], [10.189, 10.585, 10.36], [8.237, 2.245, 7.952], [7.817, 4.834, 6.758], [9.554, 7.307, 3.237], [9.372, 2.318, 10.673], [6.543, 8.054, 2.369], [8.979, 3.457, 4.462], [9.236, 0.395, 4.127], [3.889, 1.34, 2.755], [7.305, 10.107, 0.076], [4.817, 4.001, 1.43]]}}, "structure_relaxed_by_dft": {"cubic_cell_side_angstrom": 11.133, "positions_angstrom": {"Al": [[11.131, 2.889, 6.318], [1.713, 5.467, 4.971], [5.276, 8.759, 5.115], [2.743, 5.213, 10.62], [4.166, 6.312, 3.258], [1.375, 6.861, 2.001]], "Ca": [[2.033, 8.822, 10.244], [0.711, 10.187, 2.247], [6.002, 3.358, 9.858], [2.855, 1.447, 11.031], [4.088, 9.491, 1.626]], "Ge": [[2.476, 4.091, 7.133], [10.329, 9.249, 5.435], [0.636, 0.384, 7.955], [2.273, 9.169, 6.633], [6.059, 0.021, 6.821], [4.458, 2.555, 5.592], [5.032, 5.797, 6.183]], "O": [[7.812, 3.98, 5.44], [4.939, 6.94, 4.797], [3.744, 10.369, 10.528], [5.184, 7.112, 2.052], [10.76, 6.804, 2.338], [4.731, 6.771, 7.677], [3.556, 2.081, 4.14], [6.346, 10.313, 9.915], [10.031, 0.896, 11.034], [0.681, 1.243, 6.48], [0.3, 9.885, 11.074], [9.27, 5.499, 7.08], [10.414, 3.783, 4.97], [4.898, 1.5, 10.003], [6.397, 9.623, 6.126], [5.521, 1.188, 5.62], [6.747, 6.009, 6.633], [9.271, 6.403, 4.588], [5.2, 4.137, 5.494], [6.428, 4.052, 1.113], [10.414, 0.363, 3.105], [5.891, 8.987, 3.481], [1.587, 3.764, 5.596], [5.169, 0.296, 2.756], [4.308, 4.495, 11.109], [4.425, 4.68, 2.809], [8.541, 4.143, 3.018], [7.787, 10.919, 3.5], [2.252, 7.792, 7.79], [10.461, 3.297, 10.053], [1.964, 3.548, 10.396], [4.765, 10.908, 7.998], [3.661, 9.255, 5.624], [4.213, 2.452, 1.577], [9.659, 2.482, 7.338], [2.723, 0.404, 2.079], [8.774, 1.873, 4.53], [10.031, 8.766, 3.753], [8.011, 7.395, 2.566], [2.348, 6.285, 3.515], [6.885, 2.169, 2.698], [3.626, 2.746, 7.171], [8.155, 2.108, 9.593], [1.903, 10.283, 7.976], [1.162, 1.433, 9.322], [0.852, 3.633, 7.916], [8.784, 9.765, 10.691], [7.354, 3.699, 7.91], [1.752, 5.796, 0.736], [3.309, 6.953, 10.02], [9.822, 8.036, 6.577], [8.703, 2.957, 0.81], [9.479, 10.742, 5.549], [7.172, 0.267, 0.993], [2.123, 8.445, 1.68], [10.369, 10.727, 8.72], [6.601, 8.899, 0.954], [0.466, 6.287, 5.818], [0.957, 9.375, 5.485], [7.397, 0.936, 7.491], [3.122, 5.549, 6.13], [2.826, 5.138, 8.596]], "Si": [[7.66, 3.359, 1.94], [10.03, 6.495, 6.034], [3.323, 6.728, 8.423], [4.927, 11.059, 9.614], [6.777, 0.569, 2.544], [0.793, 3.037, 9.45], [10.179, 10.552, 10.356], [8.225, 2.234, 7.935], [7.809, 4.835, 6.773], [9.521, 7.279, 3.237], [9.359, 2.293, 10.672], [6.525, 8.014, 2.341], [8.951, 3.459, 4.452], [9.209, 0.39, 4.109], [3.867, 1.328, 2.749], [7.285, 10.075, 0.056], [4.791, 3.997, 1.44]]}}, "run_times": ["melt and quench on the learned potential PET-MAD-S 1.6 (with VASP's single points, to correct its pressure), 6 runs (97 to 100 atoms): 4,490 to 6,568 s each on 4 vCPUs (AMD EPYC, Intel Xeon).", "r²SCAN+rVV10 relaxation in VASP, 6 runs (97 to 100 atoms): 379 to 1,520 s each on 16 vCPUs (AMD EPYC, Intel Xeon).", "r²SCAN response to a field in VASP, 4 runs (97 to 99 atoms): 1,284 to 2,592 s each on 16 vCPUs (AMD EPYC, Intel Xeon).", "r²SCAN response to a field in VASP (again, by damped steps, as the Born charges had missed their sum rule), 2 runs (97 atoms): 1,370 to 2,279 s each on 16 vCPUs (AMD EPYC, Intel Xeon).", "r²SCAN+rVV10 force constants in VASP, 4 runs (97 to 99 atoms): 1,025 to 1,578 s each on 16 vCPUs (AMD EPYC, Intel Xeon).", "r²SCAN+rVV10 elastic constants in VASP, 6 runs (97 to 100 atoms): 1,609 to 2,922 s each on 16 vCPUs (AMD EPYC, Intel Xeon).", "HSE06 levels in VASP, 4 runs (97 to 99 atoms): 178 to 312 s each on 16 vCPUs (AMD EPYC, Intel Xeon).", "r²SCAN optical spectrum in VASP, 4 runs (97 to 99 atoms): 532 to 893 s each on 16 vCPUs (AMD EPYC)."]}